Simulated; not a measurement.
{"formula": "Sc2AuSe", "space_group": "R-3m", "property": "plasma frequency and Fermi velocity", "method": {"name": "r²SCAN", "program": "The DFT code and BoltzTraP2 26.3.1", "known_error": "In our tests on 28 metals, its plasma frequencies missed the measured ones by 13% in the median and were mostly too high, most of all in the magnets Fe and FeSn, at 1.7 and 2.6 times the measured."}, "notes": ["BoltzTraP2 interpolated the bands from 728 irreducible k-points. The sums over the Fermi surface are at 300 K, without spin–orbit coupling. The plasma frequency is Drude's, unscreened. All electrons are taken to have one mean free path λ, which isn't calculated. Correlations that make electrons heavier are left out."], "values": {"plasma_frequency_eV": 3.77, "rms_fermi_velocity_1e5_m_per_s": 4.82, "resistivity_times_mean_free_path_1e-16_ohm_m2": 18.8, "lowest_plasma_frequency_eV": 3.57, "highest_plasma_frequency_eV": 4.14, "resistivity_times_mean_free_path_along_best_axis_1e-16_ohm_m2": 16.7, "resistivity_times_mean_free_path_along_worst_axis_1e-16_ohm_m2": 20.2}, "structure": {"cell": {"a": 3.727, "c": 20.974}, "sites": [["Sc", "6c", 0, 0, 0.2486], ["Au", "3a", 0, 0, 0], ["Se", "3b", 0, 0, 0.5]], "relaxed_in": "r²SCAN", "starting_structure": "a calculated one from the Alexandria database"}, "ground_state": {"method": "r²SCAN", "program": "dft", "energy_above_hull_meV_per_atom": 82, "magnetic_order": "none"}, "notes_on_the_results": {"notes": ["The plasma frequency is 3.57 eV in the ab plane and 4.14 along c, with a root mean square of 3.77. On their own k-mesh, these sums have 0.49 states per eV and atom at the Fermi level.", "The resistivity times λ is 20.2 × 10⁻¹⁶ Ω m² in the ab plane and 16.7 along c, with a harmonic mean of 18.8."]}, "run_times": {"this_property": ["r²SCAN single point with band energies, 4 runs (4 atoms, 578 k-points): from 14 s (bands at 132 k-points) to 21 s (bands at 320 k-points) on 4 vCPUs (Intel Xeon), summing to 73 s.", "r²SCAN single point with band energies (4 atoms, 578 k-points, bands at 728 k-points): 12 s on 16 vCPUs (Intel Xeon).", "BoltzTraP2, band interpolation and Boltzmann transport, 3 runs (4 atoms, 3 bands): from 6 s (132 irreducible k-points) to 8 s (290 irreducible k-points) on 4 vCPUs (AMD EPYC), summing to 21 s.", "Together these used 9.5 vCPU-minutes."]}}